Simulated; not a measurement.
{"formula": "BaLaPuO6", "space_group": "P-31c", "property": "magnetic ground state among collinear orders", "method": {"name": "r²SCAN", "program": "dft", "known_error": "On compounds of Ce, Yb and the actinides in our tests, it told rightly whether a magnet has a net moment or is an antiferromagnet in 29 of 41, and gave moments to 30 of 43 that have no magnetic order."}, "notes": ["The moments are spins alone, and a site's is that within a sphere whose radius is about 0.4 of its atom's shortest bond.", "The values with spin–orbit coupling rest on a further run, with no atom moved and the spins started along c. All the others leave it out. A small change in an actinide's spin doesn't show that the coupling matters little.", "A partly filled 5f shell has several states in r²SCAN, and a calculation can end in one that is up to 0.1 eV per atom above the lowest, with another gap and another ranking of the magnetic orders.", "The moments on plutonium are the spins alone, without the orbital moment, which opposes the spin and is usually as large or larger. The real moments on plutonium, and their order, may be quite different, or they may vanish.", "r²SCAN puts the filled 5f levels of plutonium too high and the empty ones too low, so the real gap may be much wider than r²SCAN's, as it was by 1.5 to 2 eV in our tests of three dioxides.", "With spin–orbit coupling a gap in r²SCAN is usually too narrow, so it needn't be nearer the real one than the gap without."], "caution": "Some of these results are doubtful; see the notes after them.", "values": {"magnetic_order": "ferromagnetic", "kind_of_order_is_decided_in_this_method": false, "net_moment_μB_per_formula_unit": 1.0, "magnetisation_T": 0.071, "site_moments_μB": {"Pu": 1.16, "O": -0.06}, "with_spin_orbit": {"sizes_of_spin_moments_μB": {"Pu": 1.06}, "net_spin_moment_μB_per_formula_unit": 0.96}, "without_it_on_the_same_k_points": {"sizes_of_spin_moments_μB": {"Pu": 1.16}, "net_spin_moment_μB_per_formula_unit": 1.0}, "list_of_orders": [{"order": "spins opposed in 2/3 of the Pu–Pu pairs at 6.09 Å and 1/3 at 6.22 Å", "energy_meV_per_magnetic_atom": 0.0}, {"order": "parallel spins", "energy_meV_per_magnetic_atom": 0}, {"order": "spins opposed in none of the Pu–Pu pairs at 6.09 Å and half at 6.22 Å", "energy_meV_per_magnetic_atom": 0.0}, {"order": "spins opposed in none of the Pu–Pu pairs at 6.09 Å and all at 6.22 Å", "energy_meV_per_magnetic_atom": 0.1}]}, "structure": {"cell": {"a": 6.09, "c": 10.259}, "sites": [["Ba", "2b", 0, 0, 0], ["La", "2c", "1/3", "2/3", 0.25], ["Pu", "2d", "2/3", "1/3", 0.25], ["O", "12i", 0.0493, 0.3975, 0.6447]], "relaxed_in": "r²SCAN", "starting_structure": "a calculated one from the Alexandria database"}, "ground_state": {"method": "r²SCAN", "program": "dft", "energy_above_hull_meV_per_atom": 77}, "notes_on_the_results": {"notes": ["By their coarse meshes of k-points, the list's energies can be several meV off.", "The lowest orders that were compared lie within 1 meV per magnetic atom of each other, so in this method the crystal would order only below about 10 K, if at all, unless other pairs of spins couple more strongly.", "The magnetic order is undecided, since the lowest states are too close to rank with confidence. One of them has opposed spins and no net moment, and the values are for another.", "This is the lowest state found from seven collinear starts. The list's distances and energies, per Pu, are from rougher runs with fewer k-points, on the structure relaxed from parallel spins. The gap depends on the order: in r²SCAN and on the same k-points, another state, with opposed spins and no net moment, has a gap that is 0.06 eV wider. The list leaves out further states, from +0.1 up."]}}